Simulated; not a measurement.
{"formula": "Ti3TaW", "space_group": "C2/m", "property": "optical response and colour of a metal", "method": {"name": "r²SCAN", "program": "dft", "known_error": "In our tests on 21 metals, its reflectance near 633 nm missed the measured one by 4 percentage points in the median, but by 19 to 28 in copper, TiN and AuAl₂, and in an earlier test by 38 in VN."}, "notes": ["The spectrum is that of independent particles, without local fields or spin–orbit coupling. The free electrons' damping isn't calculated, but taken as 0.1 eV. The transitions between bands are smeared by 0.1 eV, and their lifetimes, which would smooth peaks and dips, are left out.", "A reflectance is a flat surface's at normal incidence, and the colour is that of its mirror reflection in daylight. They and ε are means over polarisations. The film is free-standing and has that mean ε, and the sunlight is AM1.5G. The sphere is far smaller than the wavelength, and a value for a range is a mean over photon energy. The dip is the lowest clear local minimum from 390 to 750 nm, and its place is only rough.", "The lowest plasmon is taken as the first energy at which ε₁ rises through zero with an ε₂ under 2, or under 5 if that zero is sharp. The strongest peak of energy loss can lie far higher. Over 8 eV ε₁ often grazes zero, so the plasmon can be many eV wide, and another zero could have counted. Its energy hasn't been tested against measurement."], "values": {"unscreened_plasma_energy_of_free_electrons_eV": 3.02, "least_unscreened_plasma_energy_over_polarisations_eV": 2.8, "polarisation_of_plasmon_and_onset": "in the direction in which the crystal conducts best", "lowest_plasmon_eV": 9.91, "interband_onset_eV": null, "reflectance_percent": {"450 nm": 47, "550 nm": 50, "633 nm": 54, "650 nm": 55}, "permittivity_at_633_nm": {"ε1": -0.9, "ε2": 19}, "dip_in_reflectance": {"wavelength_nm": 440, "reflectance_percent": 47}, "interband_ε2": {"0.5 eV": 111, "0.75 eV": 65, "1 eV": 43, "1.25 eV": 31, "1.5 eV": 25, "2 eV": 19, "3 eV": 17, "5 eV": 12}, "plasmonic_quality_−ε1/ε2_at_633_nm": 0.05, "colour_CIELAB": {"L*": 77, "a*": 1, "b*": 4, "C*": 4}, "sunlight_absorbed_by_an_opaque_piece_percent": 40, "daylight_through_a_10_nm_film_percent": 25, "width_of_hyperbolic_range_eV": 0.0, "absorption_of_a_small_sphere_in_water_um2_per_um3": {"400 to 700 nm": 13, "700 to 1350 nm": 4.9}, "mean_interband_ε2_from_800_to_2500_nm": 50}, "structure": {"cell": {"a": 9.74, "b": 4.561, "c": 7.974, "beta": 106.95}, "sites": [["Ti", "4i", 0.1413, 0, 0.0764], ["Ti", "4i", 0.2347, 0, 0.7676], ["Ti", "4i", 0.3426, 0, 0.4554], ["Ta", "4i", 0.454, 0, 0.1573], ["W", "4i", 0.0478, 0, 0.3604]], "relaxed_in": "r²SCAN", "starting_structure": "a calculated one from the Alexandria database"}, "ground_state": {"method": "r²SCAN", "program": "dft", "energy_above_hull_meV_per_atom": 63, "magnetic_order": "none"}, "notes_on_the_results": {"notes": ["The free electrons' plasma energy is 3.02 eV (3.2 at 11° from c, 3.0 along b and 2.8 at 28° from a). The plasmon is given for light polarised in the direction in which the crystal conducts best. That polarisation's ε₁ first rises through zero at 1.45 eV, but with an ε₂ of 27 that is too damped to count as a plasmon. The lowest zero that is sharp, or has little loss, is the plasmon at 9.91 eV.", "Up to 8 eV, the mean ε₂ of the transitions between bands has a local peak of 20 at 4.0 eV. For light polarised in the direction in which the crystal conducts best, the ε₂ of the transitions between bands is already over 1 at 0.3 eV, the lowest energy that is looked at, so no onset is given. A clear window, in which it stays under 1 just above the plasmon, is looked for only where the plasmon lies under 5 eV.", "At 633 nm, by axis, ε is −3.6 + 19i at 46° from c, 0.41 + 20i at 29° from a and 0.54 + 19i along b. Depending on the polarisation, the reflectance runs from 53 to 57%, a contrast of 4 points.", "The absorption of a small sphere of it in water has no strong, clear peak between 0.5 and 5 eV, but rises to 38 μm² per μm³ by 5 eV. The sphere's plasmon needs ε₁ near −3.5 and a small ε₂.", "From 1.92 eV to 2.23 eV, ε₁ is negative for one polarisation and positive for another, and that is the widest of several such stretches. But to count as hyperbolic it has to be larger in size than ε₂ in both, and no such range is 0.05 eV wide. Within that stretch it comes nearest at 2.13 eV, where ε is −1.8 + 17i at 41° from c and 1.9 + 19i at 24° from a."]}, "run_times": {"this_property": ["r²SCAN single point with independent-particle optics (10 atoms, 384 k-points, 192-point k-mesh for the optics, 165 bands, k·p interpolation between the k-points): 50 s on 16 vCPUs (AMD EPYC)."]}}